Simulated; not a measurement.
{"formula": "PbAl2S4", "space_group": "Cccm", "property": "orbital make-up of the electronic states", "method": {"name": "r²SCAN, with Löwdin's projections of the states", "program": "our DFT code", "known_error": "In our tests on 61 crystals, our DFT code and VASP agreed within 0.05 eV on a centre and 1 point on a share nine times in ten, but another choice of orbitals often changes a share by 10 to 60% of itself, and typically moves a centre by 0.1 eV, or by 0.3 for an early metal's d and 0.7 for a metal's p."}, "notes": ["Our DFT code projects the states on free atoms' orbitals, made orthogonal by Löwdin's method, and our own script averages over energy, so counts and shares are approximate.", "A shell's centre is the mean energy of the middle 80% of its filled states, over all its element's atoms, and its marks are the means around their 10% and 90% points. Its count includes its share of the bonds, so a formally empty shell has one too.", "Energies are from the valence-band top, and states are counted down to −17 eV. A shell may have gaps between its marks, so its centre is a mean and needn't be a level. Weight in a distant band can pull a mark far out, and the centre too.", "The shares of the highest filled and the lowest empty state are means over any states that are degenerate with them. Those within 0.3 eV can differ, since a flatter band nearby can outweigh that state.", "The rest of the states lies in shells that aren't named, such as most elements' outer s, or in no orbital, as between the atoms.", "These states are calculated without spin–orbit coupling, which would split Pb 6p.", "The remaining notes are on the crystal's structure and ground state.", "A real form can lie above another if it is made at high pressure or temperature. DFT can also misrank two forms, as r²SCAN puts rutile above anatase, and hcp Co above bcc.", "The gap in r²SCAN is typically 20 to 30% too narrow, by our tests.", "With spin–orbit coupling a gap in r²SCAN is usually too narrow, so it needn't be nearer the real one than the gap without."], "structure": {"cell": {"a": 5.94, "b": 10.487, "c": 10.517}, "sites": [["Pb", "4a", 0, 0, 0.25], ["Al", "8l", 0.0011, 0.2611, 0], ["S", "8k", 0.25, 0.25, 0.1626], ["S", "8l", 0.2329, 0.912, 0]], "relaxed_in": "r²SCAN", "starting_structure": "a calculated one from the Materials Project"}, "values": {"filled_shells": {"Pb 6s": {"electrons_per_atom": 2.0, "centre_eV": -6.48, "lower_mark_eV": -7.6, "upper_mark_eV": -1.3}, "Pb 6p": {"electrons_per_atom": 1.3, "centre_eV": null, "lower_mark_eV": null, "upper_mark_eV": -1.0}, "Al 3p": {"electrons_per_atom": 1.6, "centre_eV": null, "lower_mark_eV": null, "upper_mark_eV": -1.4}, "S 3p": {"electrons_per_atom": 4.7, "centre_eV": -1.86, "lower_mark_eV": -4.4, "upper_mark_eV": -0.5}}, "shares_within_0.3_eV_of_the_valence_band_top_percent": {"S 3p": 89, "Pb 6s": 7, "Al 3p": 1, "Pb 6p": 1, "the rest": 2}, "shares_within_0.3_eV_of_the_conduction_band_bottom_percent": {"Pb 6p": 73, "S 3p": 7, "Al 3p": 6, "the rest": 14}, "shares_of_the_highest_filled_state_percent": {"S 3p": 96, "Pb 6s": 3, "the rest": 1}, "shares_of_the_lowest_empty_state_percent": {"Pb 6p": 71, "Al 3p": 11, "the rest": 18}}, "ground_state": {"method": "r²SCAN", "program": "our DFT code", "energy_above_hull_meV_per_atom": 12, "magnetic_order": "none"}, "notes_on_the_results": {"notes": ["Part of Pb 6p lies far down, among the s bands, which pull its lower mark down to −10.5 eV, and can pull its centre too, which comes out at −3.03 eV, so neither is given as a value.", "Part of Al 3p lies far down, among the s bands, which pull its lower mark down to −12.3 eV, and can pull its centre too, which comes out at −6.21 eV, so neither is given as a value.", "The remaining notes are on the crystal's structure and ground state.", "The crystal lies 12 meV per atom above another structure of this formula, one built by analogy with a form of SrAl₂S₄, in space group Fddd."]}, "run_times": {"this_property": ["Our DFT code, r²SCAN single point with density of states (14 atoms, 75 k-points, 726-point k-mesh for the density of states): 11 s on 16 vCPUs (AMD EPYC)."]}}